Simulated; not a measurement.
{"material": "Ge/Si₀.₃₇₅Ge₀.₆₂₅ on Ge(001)", "family": "junctions of silicon, germanium and tin", "design": {"substrate": "Ge", "face": "001", "first": "Ge", "second": "Si0.375Ge0.625"}, "junction": "Ge/Si₀.₃₇₅Ge₀.₆₂₅ on Ge(001)", "substrate": "Ge", "face": "001", "method": "VASP. Each layer is strained to the substrate's lattice and relaxed in r²SCAN+rVV10. Its band edges are HSE06's, plus the shift that spin–orbit coupling gives the valence edge in r²SCAN. A superlattice of the two, relaxed in r²SCAN, lines them up. An alloy's conduction edge is the centre of its lowest unfolded valley. Its valence edge comes from the centre of its cell's three top levels, split again by the standard three-band formula, with its parents' calculated splitting under this strain and the cell's own strength of spin–orbit coupling.", "check_against_measurements": {"summary": "Against 19 measured junctions on (001), the barrier for holes missed by 0.10 eV on average, which passed narrowly. Most were measured by only one laboratory each, 17 have pure silicon as one side, and only three differ in tin, by up to 10%. The four barriers for electrons all join silicon to alloys with at most 35% germanium, so those in germanium-rich or tin alloys are unchecked, as are junctions of germanium with its tin alloys, the (110) face and the gaps.", "properties": {"barrier for holes": {"bar": "met", "least_change_taken_as_resolved": "0.2 eV"}, "barrier for electrons": {"bar": "missed, with only four measured junctions against the six needed, though those were 0.05 eV off on average", "least_change_taken_as_resolved": "0.2 eV"}}}, "limits": "The atoms are at rest and the interfaces abrupt. Each layer is taken as coherent and uniform, whether or not it could be grown so. This method's gaps are mostly too small, by up to about 0.3 eV in cubic III–V compounds, 0.5 in cubic II–VI ones and 0.9 in ZnO, so it can close a narrow gap that is really open. Against the centre of the top levels in cells of 256 atoms, in r²SCAN without spin–orbit coupling, an alloy's valence edge was mostly within 0.04 eV, but up to 0.12 too low in alloys of very unlike anions, whose highest, partly localised level lay up to 0.18 above it. The small cell also mixes the valleys, so the conduction edge can lie 0.3 eV above the cell's lowest level, and is then uncertain by about 0.1.", "definition": "A barrier is the step in energy that a carrier meets in passing from the first layer into the second, as the mean of the superlattice's two interfaces. For electrons it is the second layer's conduction edge less the first's, and for holes the first layer's valence edge less the second's.", "barriers_eV": {"HSE06": {"electrons": -0.217, "holes": 0.155}, "HSE06 with spin–orbit coupling": {"electrons": -0.217, "holes": 0.22}}, "alignment_as_calculated": "of type II, with electrons in the second layer and holes in the first, whose edges lie 0.50 eV apart", "first_layer": {"material": "Ge", "cell": "four atoms", "unstrained_a_by_Vegards_law_A": 5.65, "mean_strain_in_plane_percent": 0.0, "strain_along_growth_axis_percent": 0.0, "mean_tensile_stress_in_plane_GPa": -0.0, "mean_bond_lengths_A": {"Ge–Ge": 2.447}, "band_gap_eV": {"HSE06": 0.812, "HSE06 with spin–orbit coupling": 0.716}, "HSE06_valleys_above_conduction_edge_eV": {"L": [-0.0, -0.0, 0.0, 0.0], "Γ": [0.09], "Δ": [0.24, 0.24, 0.24], "X": [0.44, 0.44, 0.44]}, "r2SCAN_splitting_of_top_two_valence_bands_eV": 0.0, "structure_before_relaxing": {"cell_A": [[3.995, 0.0, 0.0], [0.0, 3.995, 0.0], [0.0, 0.0, 5.65]], "symbols": ["Ge", "Ge", "Ge", "Ge"], "positions_A": [[0.0, 0.0, 0.706], [1.998, 0.0, 2.119], [1.998, 1.998, 3.531], [0.0, 1.998, 4.944]]}, "structure_after_relaxing": {"cell_A": [[3.995, 0.0, 0.0], [0.0, 3.995, 0.0], [0.0, 0.0, 5.65]], "symbols": ["Ge", "Ge", "Ge", "Ge"], "positions_A": [[0.0, 0.0, 0.706], [1.998, 0.0, 2.119], [1.998, 1.998, 3.531], [0.0, 1.998, 4.944]]}}, "second_layer": {"material": "Si0.375Ge0.625", "cell": "one special quasirandom structure of 32 atoms", "unstrained_a_by_Vegards_law_A": 5.568, "mean_strain_in_plane_percent": 1.47, "strain_along_growth_axis_percent": -1.3, "mean_tensile_stress_in_plane_GPa": 2.4, "mean_bond_lengths_A": {"Ge–Ge": 2.454, "Si–Ge": 2.413, "Si–Si": 2.381}, "band_gap_eV": {"HSE06": 0.75, "HSE06 with spin–orbit coupling": 0.719}, "HSE06_valleys_above_conduction_edge_eV": {"Δ": [0.29, 0.29, 0.0], "X": [0.38, 0.39, 0.14], "L": [0.34, 0.31, 0.33, 0.33], "Γ": [1.02]}, "splitting_of_top_two_valence_bands_from_its_parents_under_this_strain_eV": 0.155, "small_cells_own_highest_level_above_the_valence_edge_eV": 0.0, "structure_before_relaxing": {"cell_A": [[7.99, 0.0, 0.0], [0.0, 7.99, 0.0], [0.0, 0.0, 10.984]], "symbols": ["Si", "Ge", "Ge", "Ge", "Ge", "Ge", "Si", "Ge", "Si", "Ge", "Si", "Ge", "Ge", "Ge", "Ge", "Ge", "Si", "Si", "Si", "Ge", "Ge", "Ge", "Ge", "Si", "Si", "Ge", "Ge", "Si", "Ge", "Si", "Ge", "Si"], "positions_A": [[0.0, 0.0, 0.686], [1.998, 0.0, 2.06], [1.998, 1.998, 3.432], [0.0, 1.998, 4.806], [0.0, 0.0, 6.179], [1.998, 0.0, 7.552], [1.998, 1.998, 8.925], [0.0, 1.998, 10.298], [0.0, 3.995, 0.686], [1.998, 3.995, 2.06], [1.998, 5.993, 3.432], [0.0, 5.993, 4.806], [0.0, 3.995, 6.179], [1.998, 3.995, 7.552], [1.998, 5.993, 8.925], [0.0, 5.993, 10.298], [3.995, 0.0, 0.686], [5.993, 0.0, 2.06], [5.993, 1.998, 3.432], [3.995, 1.998, 4.806], [3.995, 0.0, 6.179], [5.993, 0.0, 7.552], [5.993, 1.998, 8.925], [3.995, 1.998, 10.298], [3.995, 3.995, 0.686], [5.993, 3.995, 2.06], [5.993, 5.993, 3.432], [3.995, 5.993, 4.806], [3.995, 3.995, 6.179], [5.993, 3.995, 7.552], [5.993, 5.993, 8.925], [3.995, 5.993, 10.298]]}, "structure_after_relaxing": {"cell_A": [[7.99, 0.0, 0.0], [0.0, 7.99, 0.0], [0.0, 0.0, 10.991]], "symbols": ["Si", "Ge", "Ge", "Ge", "Ge", "Ge", "Si", "Ge", "Si", "Ge", "Si", "Ge", "Ge", "Ge", "Ge", "Ge", "Si", "Si", "Si", "Ge", "Ge", "Ge", "Ge", "Si", "Si", "Ge", "Ge", "Si", "Ge", "Si", "Ge", "Si"], "positions_A": [[-0.025, 0.001, 0.714], [2.009, -0.031, 2.034], [2.001, 2.001, 3.412], [-0.035, 1.997, 4.776], [0.004, 0.003, 6.19], [2.011, 0.027, 7.591], [2.029, 1.995, 8.975], [0.024, 1.998, 10.331], [0.003, 3.995, 0.7], [2.009, 4.027, 2.033], [2.027, 5.989, 3.433], [0.023, 5.992, 4.783], [-0.027, 3.991, 6.207], [2.012, 3.968, 7.59], [2.024, 5.996, 8.983], [-0.013, 5.992, 10.356], [4.021, 0.004, 0.665], [5.982, 0.026, 2.026], [5.989, 1.972, 3.383], [4.031, 1.997, 4.773], [3.991, -0.024, 6.152], [5.979, -0.008, 7.568], [5.961, 2.026, 8.946], [3.973, 1.999, 10.33], [3.991, 3.992, 0.651], [5.981, 3.968, 2.026], [5.963, 6.02, 3.405], [3.974, 5.992, 4.779], [4.023, 4.019, 6.168], [5.98, 4.003, 7.566], [5.964, 5.964, 8.953], [4.007, 5.992, 10.352]]}}, "superlattice_before_relaxing": {"cell_A": [[7.99, 0.0, 0.0], [0.0, 7.99, 0.0], [0.0, 0.0, 33.436]], "symbols": ["Ge", "Ge", "Ge", "Ge", "Ge", "Ge", "Ge", "Ge", "Ge", "Ge", "Ge", "Ge", "Ge", "Ge", "Ge", "Ge", "Ge", "Ge", "Ge", "Ge", "Ge", "Ge", "Ge", "Ge", "Ge", "Ge", "Ge", "Ge", "Ge", "Ge", "Ge", "Ge", "Ge", "Ge", "Ge", "Ge", "Ge", "Ge", "Ge", "Ge", "Ge", "Ge", "Ge", "Ge", "Ge", "Ge", "Ge", "Ge", "Si", "Ge", "Ge", "Ge", "Ge", "Ge", "Si", "Ge", "Si", "Ge", "Si", "Ge", "Ge", "Ge", "Ge", "Ge", "Si", "Si", "Si", "Ge", "Ge", "Ge", "Ge", "Si", "Si", "Ge", "Ge", "Si", "Ge", "Si", "Ge", "Si", "Si", "Ge", "Ge", "Ge", "Si", "Ge", "Si", "Ge", "Si", "Si", "Si", "Ge", "Si", "Ge", "Ge", "Si"], "positions_A": [[7.99, 7.99, 0.706], [1.998, 7.99, 2.119], [1.998, 1.998, 3.531], [7.99, 1.998, 4.944], [7.99, 7.99, 6.356], [1.998, 7.99, 7.769], [1.998, 1.998, 9.181], [7.99, 1.998, 10.594], [7.99, 7.99, 12.006], [1.998, 7.99, 13.419], [1.998, 1.998, 14.831], [7.99, 1.998, 16.244], [7.99, 3.995, 0.706], [1.998, 3.995, 2.119], [1.998, 5.993, 3.531], [7.99, 5.993, 4.944], [7.99, 3.995, 6.356], [1.998, 3.995, 7.769], [1.998, 5.993, 9.181], [7.99, 5.993, 10.594], [7.99, 3.995, 12.006], [1.998, 3.995, 13.419], [1.998, 5.993, 14.831], [7.99, 5.993, 16.244], [3.995, 7.99, 0.706], [5.993, 7.99, 2.119], [5.993, 1.998, 3.531], [3.995, 1.998, 4.944], [3.995, 7.99, 6.356], [5.993, 7.99, 7.769], [5.993, 1.998, 9.181], [3.995, 1.998, 10.594], [3.995, 7.99, 12.006], [5.993, 7.99, 13.419], [5.993, 1.998, 14.831], [3.995, 1.998, 16.244], [3.995, 3.995, 0.706], [5.993, 3.995, 2.119], [5.993, 5.993, 3.531], [3.995, 5.993, 4.944], [3.995, 3.995, 6.356], [5.993, 3.995, 7.769], [5.993, 5.993, 9.181], [3.995, 5.993, 10.594], [3.995, 3.995, 12.006], [5.993, 3.995, 13.419], [5.993, 5.993, 14.831], [3.995, 5.993, 16.244], [7.965, 0.001, 17.664], [2.009, 7.959, 18.984], [2.001, 2.001, 20.362], [7.955, 1.997, 21.726], [0.004, 0.003, 23.14], [2.011, 0.027, 24.541], [2.029, 1.995, 25.925], [0.024, 1.998, 27.281], [0.003, 3.995, 17.65], [2.009, 4.027, 18.983], [2.027, 5.989, 20.383], [0.023, 5.992, 21.733], [7.963, 3.991, 23.157], [2.012, 3.968, 24.54], [2.024, 5.996, 25.933], [7.977, 5.992, 27.306], [4.021, 0.004, 17.615], [5.982, 0.026, 18.976], [5.989, 1.972, 20.333], [4.031, 1.997, 21.723], [3.991, 7.966, 23.102], [5.979, 7.982, 24.518], [5.961, 2.026, 25.896], [3.973, 1.999, 27.28], [3.991, 3.992, 17.601], [5.981, 3.968, 18.976], [5.963, 6.02, 20.355], [3.974, 5.992, 21.729], [4.023, 4.019, 23.118], [5.98, 4.003, 24.516], [5.964, 5.964, 25.903], [4.007, 5.992, 27.302], [7.965, 0.001, 28.654], [2.009, 7.959, 29.974], [2.001, 2.001, 31.353], [7.955, 1.997, 32.717], [0.003, 3.995, 28.64], [2.009, 4.027, 29.974], [2.027, 5.989, 31.374], [0.023, 5.992, 32.723], [4.021, 0.004, 28.606], [5.982, 0.026, 29.967], [5.989, 1.972, 31.324], [4.031, 1.997, 32.714], [3.991, 3.992, 28.592], [5.981, 3.968, 29.967], [5.963, 6.02, 31.346], [3.974, 5.992, 32.72]]}, "superlattice_after_relaxing": {"cell_A": [[7.99, 0.0, 0.0], [0.0, 7.99, 0.0], [0.0, 0.0, 33.436]], "symbols": ["Ge", "Ge", "Ge", "Ge", "Ge", "Ge", "Ge", "Ge", "Ge", "Ge", "Ge", "Ge", "Ge", "Ge", "Ge", "Ge", "Ge", "Ge", "Ge", "Ge", "Ge", "Ge", "Ge", "Ge", "Ge", "Ge", "Ge", "Ge", "Ge", "Ge", "Ge", "Ge", "Ge", "Ge", "Ge", "Ge", "Ge", "Ge", "Ge", "Ge", "Ge", "Ge", "Ge", "Ge", "Ge", "Ge", "Ge", "Ge", "Si", "Ge", "Ge", "Ge", "Ge", "Ge", "Si", "Ge", "Si", "Ge", "Si", "Ge", "Ge", "Ge", "Ge", "Ge", "Si", "Si", "Si", "Ge", "Ge", "Ge", "Ge", "Si", "Si", "Ge", "Ge", "Si", "Ge", "Si", "Ge", "Si", "Si", "Ge", "Ge", "Ge", "Si", "Ge", "Si", "Ge", "Si", "Si", "Si", "Ge", "Si", "Ge", "Ge", "Si"], "positions_A": [[7.988, 7.988, 0.702], [2.0, 7.991, 2.106], [2.0, 1.999, 3.519], [7.989, 1.998, 4.932], [7.991, 7.992, 6.351], [1.997, 7.991, 7.768], [1.997, 1.998, 9.184], [7.991, 1.998, 10.6], [7.99, 7.991, 12.015], [1.997, 7.99, 13.43], [1.995, 1.992, 14.85], [7.993, 1.993, 16.278], [7.983, 3.996, 0.691], [2.001, 3.993, 2.096], [1.997, 5.991, 3.518], [7.992, 5.992, 4.939], [7.99, 3.993, 6.352], [1.997, 3.994, 7.769], [1.997, 5.993, 9.184], [7.99, 5.992, 10.6], [7.992, 3.995, 12.017], [1.997, 3.996, 13.44], [1.996, 5.999, 14.855], [7.981, 5.998, 16.266], [3.995, 7.964, 0.687], [5.988, 7.98, 2.109], [5.989, 1.998, 3.514], [3.995, 1.998, 4.937], [3.994, 7.991, 6.353], [5.993, 7.99, 7.768], [5.992, 1.998, 9.185], [3.994, 1.998, 10.6], [3.995, 7.991, 12.016], [5.994, 7.993, 13.43], [5.996, 1.998, 14.851], [3.994, 1.993, 16.267], [4.001, 4.02, 0.676], [5.988, 4.005, 2.107], [5.992, 5.992, 3.531], [3.992, 5.992, 4.939], [3.994, 3.994, 6.354], [5.993, 3.995, 7.768], [5.992, 5.992, 9.185], [3.995, 5.992, 10.601], [3.994, 3.995, 12.019], [5.994, 3.993, 13.431], [5.995, 5.994, 14.838], [4.006, 5.998, 16.264], [7.967, -0.006, 17.642], [2.002, 7.958, 18.977], [1.998, 2.004, 20.35], [7.955, 1.998, 21.721], [0.005, 0.004, 23.137], [2.012, 0.029, 24.541], [2.029, 1.995, 25.926], [0.024, 1.999, 27.284], [0.0, 4.003, 17.616], [2.002, 4.028, 18.965], [2.024, 5.987, 20.374], [0.025, 5.991, 21.731], [7.963, 3.99, 23.155], [2.012, 3.967, 24.539], [2.024, 5.996, 25.934], [7.976, 5.992, 27.309], [4.021, 0.0, 17.633], [5.992, 0.019, 18.968], [5.993, 1.972, 20.319], [4.031, 1.998, 21.712], [3.99, 7.967, 23.096], [5.979, 7.981, 24.517], [5.961, 2.026, 25.897], [3.973, 2.0, 27.281], [3.997, 3.997, 17.607], [5.991, 3.975, 18.965], [5.967, 6.019, 20.352], [3.973, 5.991, 21.721], [4.023, 4.019, 23.115], [5.98, 4.002, 24.516], [5.964, 5.963, 25.905], [4.007, 5.991, 27.304], [7.965, 0.002, 28.657], [2.011, 7.959, 29.971], [2.004, 1.995, 31.355], [7.957, 1.991, 32.718], [0.004, 3.994, 28.646], [2.011, 4.027, 29.982], [2.032, 5.996, 31.376], [0.021, 5.997, 32.715], [4.022, 0.005, 28.606], [5.981, 0.027, 29.97], [5.985, 1.971, 31.332], [4.027, 1.991, 32.729], [3.991, 3.991, 28.595], [5.98, 3.967, 29.971], [5.958, 6.02, 31.346], [3.975, 5.998, 32.727]]}, "run_times": ["r²SCAN+rVV10 relaxation of a strained layer in VASP, 2 runs (4 to 32 atoms): 76 to 1,155 s each on 16 vCPUs (Intel Xeon).", "r²SCAN and HSE06 levels of a strained layer in VASP, 2 runs (4 to 32 atoms): 237 to 1,655 s each on 16 vCPUs (Intel Xeon).", "r²SCAN levels of a strained layer, without and with spin–orbit coupling, in VASP, 2 runs (4 to 32 atoms): 44 to 476 s each on 16 vCPUs (AMD EPYC).", "r²SCAN relaxation of the superlattice in VASP (96 atoms): 2,225 s on 60 vCPUs (Intel Xeon)."]}